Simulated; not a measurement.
{"formula": "KNa2CuF8", "space_group": "P-1", "property": "Bader charges", "method": {"name": "r²SCAN, with Bader's analysis of the density", "program": "our DFT code", "known_error": "In our tests on over 100 crystals, our DFT code's and VASP's mean charges of an element differed by 0.01 e in the median, and by about 0.3 e at most, in perchlorates, where our DFT code's match a calculation with all the electrons."}, "notes": ["Sites are numbered by element in the order of the structure's list, and are given only where an element's atoms differ by 0.05 e or more.", "A Bader charge is not an oxidation state: in a salt it's usually smaller, and in an alloy it also counts how the atoms share the space.", "Our own script averages the atoms' charges, and gives any maximum of the density on a bond between two like atoms of a non-metal or metalloid to those atoms.", "The remaining notes are on the crystal's structure and ground state.", "r²SCAN can choose the wrong magnetic order, or give one to a crystal that really has none."], "caution": "The crystal's structure or ground state is in some doubt; see the notes after the results.", "values": {"mean_charges_e": {"K": 0.92, "Na": 0.91, "Cu": 1.81, "F": -0.57}, "charges_of_unlike_sites_e": {"F1": -0.56, "F2": -0.66, "F3": -0.45, "F4": -0.61}, "mean_basin_volumes_Å3": {"K": 19.2, "Na": 8.0, "Cu": 6.3, "F": 14.4}}, "structure": {"cell": {"a": 4.602, "b": 5.182, "c": 7.021, "alpha": 87.85, "beta": 70.61, "gamma": 82.38}, "sites": [["K", "1a", 0, 0, 0], ["Na", "2i", 0.3625, 0.4687, 0.3079], ["Cu", "1b", 0, 0, 0.5], ["F", "2i", 0.124, 0.2424, 0.613], ["F", "2i", 0.2132, 0.7284, 0.6087], ["F", "2i", 0.2866, 0.4923, 1.0006], ["F", "2i", 0.3322, 0.0053, 0.2721]], "relaxed_in": "r²SCAN", "starting_structure": "a calculated one from the Alexandria database"}, "ground_state": {"method": "r²SCAN", "program": "our DFT code", "energy_above_hull_meV_per_atom": 46, "magnetic_order": "antiferromagnetic"}, "notes_on_the_results": {"notes": ["The remaining notes are on the crystal's structure and ground state.", "Without a U, the gap in r²SCAN of a compound with moments on an open d shell can be several times too narrow."]}, "run_times": {"this_property": ["Our DFT code, r²SCAN single point with Bader charges (24 atoms, 140 k-points, spin-polarised): 81 s on 16 vCPUs (Intel Xeon)."]}}